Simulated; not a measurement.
{"series": "Core levels after a step on bare Ag(111): a precursor of Mo dissociates at its bond to Cl", "what_changes": "the rest of the precursor", "about": "These values are gathered from the members' own records, and the series may have further members that aren't given here. A pair of members is compared in the methods that have both. The methods disagree on it if two put it in opposite orders, each by more than any stated margin, and it's otherwise too close to tell if one is within that margin. Signs are counted likewise. A percentage is null where the mean size is within the margin. Agreement between methods doesn't show that they're right.", "quantities": [{"quantity": "Mo 3d5/2 binding energy from the Fermi level, in eV", "methods_and_checks": ["Plane-wave PAW DFT in VASP 6.6.1, as the difference of total energies with and without a core hole, corrected on a surface for the hole's periodic images. Each functional takes the same structure, which r²SCAN+rVV10 in our DFT code relaxed, mostly from a learned potential's proposal. Each element's binding energies are tied to one measured line, so the functionals' agreement on their size shows little, and it's their changes between members that test them. The runs have a frozen core, and on our test molecules r²SCAN's 2p shifts of Al, Si, P and S were on average 6 to 7% larger than all-electron PySCF's, by up to 0.6 eV, and some metals' were off by as large a share or more. A small shift whose initial- and final-state parts nearly cancel can be off by a larger one. A member with unlike atoms of an element gives the sort that its note names. Unless the quantity names an element, that atom can be of another element from one member to the next, as the one that binds comes first. Outside metals each face has its own zero, its vacuum level, so a change of binding energy between faces includes that of their potentials, and spectra wouldn't show it as it stands. Members can differ in their site and coverage, and their own records have the known errors."], "members": [{"member": "MoCl₅", "note": "3d5/2 of Mo in Cl4Mo, bonded to 4 Cl, and to 2 Ag of the surface; its own record has a doubt; its sort is unchecked against measurements", "r²SCAN": 228.05, "RPBE": 228.03, "PBEsol": 228.01}, {"member": "MoO₂Cl₂", "note": "3d5/2 of Mo in ClMoO2, bonded to 2 O and Cl, and to Ag of the surface; its sort is unchecked against measurements", "r²SCAN": 229.67, "RPBE": 229.52, "PBEsol": 229.5}], "agreement": {"margin": 0.1, "all methods": {"on_each_member's_sign": {"agree": 2, "disagree": 0}, "on_each_pair's_order": {"agree": 1, "disagree": 0}}, "RPBE against r²SCAN": {"on_each_member's_sign": {"agree": 2, "disagree": 0}, "on_each_pair's_order": {"agree": 1, "disagree": 0}, "mean_difference": -0.085, "mean_absolute_difference_as_percent_of_the_mean_size": 0.0, "mean_absolute_difference_in_changes_between_members_as_percent_of_their_mean_size": 8.0}, "PBEsol against r²SCAN": {"on_each_member's_sign": {"agree": 2, "disagree": 0}, "on_each_pair's_order": {"agree": 1, "disagree": 0}, "mean_difference": -0.105, "mean_absolute_difference_as_percent_of_the_mean_size": 0.0, "mean_absolute_difference_in_changes_between_members_as_percent_of_their_mean_size": 8.0}}}, {"quantity": "Cl 2p3/2 binding energy from the Fermi level, in eV", "methods_and_checks": ["Plane-wave PAW DFT in VASP 6.6.1, as the difference of total energies with and without a core hole, corrected on a surface for the hole's periodic images. Each functional takes the same structure, which r²SCAN+rVV10 in our DFT code relaxed, mostly from a learned potential's proposal. Each element's binding energies are tied to one measured line, so the functionals' agreement on their size shows little, and it's their changes between members that test them. The runs have a frozen core, and on our test molecules r²SCAN's 2p shifts of Al, Si, P and S were on average 6 to 7% larger than all-electron PySCF's, by up to 0.6 eV, and some metals' were off by as large a share or more. A small shift whose initial- and final-state parts nearly cancel can be off by a larger one. A member with unlike atoms of an element gives the sort that its note names. Unless the quantity names an element, that atom can be of another element from one member to the next, as the one that binds comes first. Outside metals each face has its own zero, its vacuum level, so a change of binding energy between faces includes that of their potentials, and spectra wouldn't show it as it stands. Members can differ in their site and coverage, and their own records have the known errors."], "members": [{"member": "MoCl₅", "note": "2p3/2 of Cl, bonded to 3 Ag of the surface; its sort is unchecked against measurements", "r²SCAN": 197.64, "RPBE": 197.69, "PBEsol": 197.7}, {"member": "MoO₂Cl₂", "note": "2p3/2 of Cl, bonded to 3 Ag of the surface; its sort is unchecked against measurements", "r²SCAN": 197.64, "RPBE": 197.68, "PBEsol": 197.68}], "agreement": {"margin": 0.1, "all methods": {"on_each_member's_sign": {"agree": 2, "disagree": 0}, "on_each_pair's_order": {"agree": 0, "disagree": 0, "too_close_to_tell": 1}}, "RPBE against r²SCAN": {"on_each_member's_sign": {"agree": 2, "disagree": 0}, "on_each_pair's_order": {"agree": 0, "disagree": 0, "too_close_to_tell": 1}, "mean_difference": 0.045, "mean_absolute_difference_as_percent_of_the_mean_size": 0.0, "mean_absolute_difference_in_changes_between_members_as_percent_of_their_mean_size": null}, "PBEsol against r²SCAN": {"on_each_member's_sign": {"agree": 2, "disagree": 0}, "on_each_pair's_order": {"agree": 0, "disagree": 0, "too_close_to_tell": 1}, "mean_difference": 0.05, "mean_absolute_difference_as_percent_of_the_mean_size": 0.0, "mean_absolute_difference_in_changes_between_members_as_percent_of_their_mean_size": null}}}, {"quantity": "shift from the substrate's own line, of a surface atom that the species has changed, in eV", "methods_and_checks": ["Plane-wave PAW DFT in VASP 6.6.1, as the difference of total energies with and without a core hole, corrected on a surface for the hole's periodic images. Each functional takes the same structure, which r²SCAN+rVV10 in our DFT code relaxed, mostly from a learned potential's proposal. Each element's binding energies are tied to one measured line, so the functionals' agreement on their size shows little, and it's their changes between members that test them. The runs have a frozen core, and on our test molecules r²SCAN's 2p shifts of Al, Si, P and S were on average 6 to 7% larger than all-electron PySCF's, by up to 0.6 eV, and some metals' were off by as large a share or more. A small shift whose initial- and final-state parts nearly cancel can be off by a larger one. A member with unlike atoms of an element gives the sort that its note names. Unless the quantity names an element, that atom can be of another element from one member to the next, as the one that binds comes first. Outside metals each face has its own zero, its vacuum level, so a change of binding energy between faces includes that of their potentials, and spectra wouldn't show it as it stands. Members can differ in their site and coverage, and their own records have the known errors."], "members": [{"member": "MoCl₅", "note": "3d5/2 of surface Ag bonded to 9 Ag, and to Cl of the species; its sort is unchecked against measurements", "r²SCAN": -0.2, "RPBE": -0.19, "PBEsol": -0.19}, {"member": "MoO₂Cl₂", "note": "3d5/2 of surface Ag bonded to 9 Ag, and to O of the species; its sort is unchecked against measurements", "r²SCAN": -0.14, "RPBE": -0.12, "PBEsol": -0.12}], "agreement": {"margin": 0.1, "all methods": {"on_each_member's_sign": {"agree": 2, "disagree": 0}, "on_each_pair's_order": {"agree": 0, "disagree": 0, "too_close_to_tell": 1}}, "RPBE against r²SCAN": {"on_each_member's_sign": {"agree": 2, "disagree": 0}, "on_each_pair's_order": {"agree": 0, "disagree": 0, "too_close_to_tell": 1}, "mean_difference": 0.015, "mean_absolute_difference_as_percent_of_the_mean_size": 8.8, "mean_absolute_difference_in_changes_between_members_as_percent_of_their_mean_size": null}, "PBEsol against r²SCAN": {"on_each_member's_sign": {"agree": 2, "disagree": 0}, "on_each_pair's_order": {"agree": 0, "disagree": 0, "too_close_to_tell": 1}, "mean_difference": 0.015, "mean_absolute_difference_as_percent_of_the_mean_size": 8.8, "mean_absolute_difference_in_changes_between_members_as_percent_of_their_mean_size": null}}}]}